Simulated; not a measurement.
{"what": "Modifying a surface, as before an etch: added F, on bare Al(111)", "coverage": "18 F atoms in the cell, which is 21.8 per nm², or 3/2 for each (1×1) cell of the unreconstructed face", "series": "The coverage changes, through 1, 3, 4, 6, 9, 12, 18 and 24 in the cell.", "method": "Plane-wave PAW DFT in our DFT code, with a smooth cutoff centred on 570 eV, a shifted 4×4 mesh, a dipole correction, and Gaussian smearing of 0.2 eV, extrapolated to zero. Slabs and gases were relaxed in r²SCAN+rVV10. RPBE and rev-vdW-DF2 are single points on the r²SCAN+rVV10 structures and lattice, and of those only rev-vdW-DF2 has dispersion. The cell keeps the untreated lattice, so a modified layer can be strained. Energies have no zero-point, thermal or spin–orbit terms, and none is a barrier. Each slab's energy had a search for lower electronic states, spin-polarised ones included. Each gas is the lowest of a few shapes, in each functional's own lowest spin, which needn't be the measured ground state.", "starting_surface": "Al₆₀, over 82.7 Å². The slab was cut from the bulk crystal, with 5 atomic layers. The lowest 2 are held at the bulk's places.", "search": "Basin hopping with short anneals, on the learned potentials PET-MAD-XS and PET-MAD-S (1.6), which have no spin, tried 19,866 structures, with the added atoms on the surface, in its bonds and beneath it. From the lowest, 200 more were tried on another learned potential. The lowest structures with other added elements were also tried here, first on a learned potential. The surface's own atoms could move, but none was added or lost. A structure didn't count if a molecule had come off, if two like added atoms had bonded, if one lay among the held atoms, or if it stood over 6 Å above the starting top. DFT calculated 18 of them and relaxed 2, with PET-MAD-S choosing the optimiser's steps. DFT ranked them without spin, apart from the few that had a search for lower states. The lowest in this cell needn't be the real surface's form, nor one that it can reach.", "known_errors": "This kind's check against measurements passed for structures, and missed for energies and levels. In r²SCAN+rVV10, 25 bond lengths of adatoms on metals, Si and Ge were off by a mean 1.3% (0.03 Å), and the commonest site was right in all 30 layers, though for I on Ni(100) the lowest structure was a rebuilt one, and not the measured overlayer. It overbound H, O, Cl and I on metals by a mean 12% of the bond to the free atom (0.41 eV in 14 cases, against a mark of 8%), and by 28% in the four with a halogen. On those 14, rev-vdW-DF2 erred by 12% and RPBE by 5%. They take the lowest calculated coverage, which can be below the measured one. In r²SCAN+rVV10, eight changes of a work function, ionisation energy or electron affinity were off by a mean 38% (0.51 eV, against a mark of 25%), and 11 of 12 measured signs were right. The largest error was 87% (2.6 eV), for O on diamond, where the search found a rebuilt layer that the real surface needn't have. Against nine measured enthalpies of reactions among main-group gases, the bare electronic energies were off by a mean 2% (0.16 eV) in r²SCAN+rVV10, 8% in RPBE, 5% in rev-vdW-DF2 and 2% in HSE06. Against four of tungsten's fluorides, which also lack spin–orbit coupling, r²SCAN+rVV10 overbound by a mean 7% (0.9 eV). Removal energies haven't been checked against measurements, and aren't etch rates. They can jump by several eV between coverages, with how well the hole heals. Of about 1,600 whose remaining atoms another calculation also reached, a fifth were over 10% lower with the rest in its lowest known form. RPBE's removal energies can be far below the others'. In one test each on Si, TiN and HfO₂, relaxing the slabs in RPBE at its own volume raised them by 1, 5 and 19% (up to 0.65 eV), which closed under a fifth of that difference. A second search, twice as hard and from another seed, ended over 0.05 eV a cell above or below the first in 3 of 78 plain overlayers, and in 33 of 76 rebuilt layers. Those 33 differed by a median 3% of the mean reaction energy (0.04 eV), and four by over 10%. On the same structures and one k-point, VASP differed from our DFT code by a mean 0.7% in both 173 reaction energies (0.01 eV) and 100 removal energies (0.03 eV). Lower structures can still have been missed. A rebuilt layer's shift of levels depends on the structure that its search ended in, which all the methods share. In 76 such layers a second search moved it by a mean 22% (0.24 eV) in r²SCAN+rVV10, and by up to 2 eV, with a change of sign. It moved 78 plain overlayers' shifts by a mean 4%, and seven of those by 0.05 to 0.5 eV.", "lowest_structure_in_r²SCAN+rVV10": "Back bonds broken in the cell: 40. Added atoms that lie beneath a neighbour: 7. Atoms other than H, N, O, S and halogens that lie over 1.2 Å from the starting places that they best match: 8 Al (up to 2.8 Å; 8 lifted by over 1.5 Å, and at most 2.3). With so many moved, another matching of the atoms could give far fewer broken and new bonds. New bonds among the surface's own atoms: 4 Al–Al.", "reaction_energies_eV (negative is downhill)": [{"reaction": "1/2 F₂(g) → F(surface)", "mean_from_the_starting_surface": {"r²SCAN+rVV10": -4.82, "RPBE": -4.18, "rev-vdW-DF2": -4.57}, "methods_on_its_sign": "they agree", "mean_from_12_to_18_in_the_cell": {"r²SCAN+rVV10": -5.0, "RPBE": -4.25, "rev-vdW-DF2": -4.7}}, {"reaction": "F(g) → F(surface)", "mean_from_the_starting_surface": {"r²SCAN+rVV10": -5.68, "RPBE": -5.16, "rev-vdW-DF2": -5.74}, "methods_on_its_sign": "they agree"}, {"reaction": "HF(g) → F(surface) + 1/2 H₂(g)", "mean_from_the_starting_surface": {"r²SCAN+rVV10": -2.01, "RPBE": -1.49, "rev-vdW-DF2": -1.86}, "methods_on_its_sign": "they agree"}], "taking_off_an_atom": {"about": "The energy to take one atom of the surface into the gas, alone or with ligands from within 5 Å. PET-MAD-S ranked up to 12 unlike atoms that have enough within that reach, mostly with only their own and the nearest others, and DFT relaxed what the easiest of those left behind. That had no further search, so each value is an upper bound on its reaction's energy in this cell. A lone atom was taken from a modified site. Bonds and moves are net changes, since a like atom can drop into the hole. Only these products were tried.", "from_this_surface": [{"leaves_as": "Al(g)", "its_unpaired_electrons_in_r²SCAN+rVV10": 1, "energy_eV": {"r²SCAN+rVV10": 4.91, "RPBE": 3.98, "rev-vdW-DF2": 4.35}, "methods_on_the_sign": "they agree", "bonds_cut": {"Al–Al": 5, "Al–F": 2}, "atoms_tried": 8, "largest_move_of_the_rest_Å": 1.44}, {"leaves_as": "AlF(g)", "its_unpaired_electrons_in_r²SCAN+rVV10": 0, "energy_eV": {"r²SCAN+rVV10": 3.66, "RPBE": 2.46, "rev-vdW-DF2": 2.92}, "methods_on_the_sign": "they agree", "bonds_cut": {"Al–Al": 5, "Al–F": 2}, "its_ligands": "It had 1 of its 1 ligand already.", "atoms_tried": 12, "largest_move_of_the_rest_Å": 1.41}, {"leaves_as": "AlF₃(g)", "its_unpaired_electrons_in_r²SCAN+rVV10": 0, "energy_eV": {"r²SCAN+rVV10": 3.79, "RPBE": 1.79, "rev-vdW-DF2": 3.01}, "methods_on_the_sign": "they agree", "bonds_cut": {"Al–Al": 5, "Al–F": 4}, "its_ligands": "It had 3 of its 3 ligands already.", "atoms_tried": 12, "largest_move_of_the_rest_Å": 1.23}], "from_the_starting_surface": [{"leaves_as": "Al(g)", "its_unpaired_electrons_in_r²SCAN+rVV10": 1, "energy_eV": {"r²SCAN+rVV10": 4.39, "RPBE": 3.73, "rev-vdW-DF2": 3.83}, "methods_on_the_sign": "they agree", "bonds_cut": {"Al–Al": 9}, "atoms_tried": 1, "largest_move_of_the_rest_Å": 0.04}]}, "the_modified_layer": {"about": "All in r²SCAN+rVV10, as means over each group. For the surface's own atoms, two numbers are the values before and after the modification. Bonds are judged by distance. A back bond joins two of the starting surface's atoms, other than H and terminal groups, and counts as broken once it's 25% longer or another atom has gone into it. ICOHP (more negative for a stronger covalent bond, and not a bond energy) and the bond order ICOBI come from our DFT code's own, still provisional projection, and compare only between bonds of the same elements. Bader's charges are left out where their basins are in doubt. Löwdin's depend on the projection, and show only trends.", "added_atoms": [{"atoms": "11 F, bonded to 2 Al", "height_over_those_Å": 0.99, "Löwdin_charge_e": -0.47, "F–Al": {"length_Å": 1.816, "range_Å": [1.79, 1.88], "ICOHP_eV": -4.99, "ICOBI": 0.37}}, {"atoms": "7 F, bonded to 2 Al, with at least one of those over 0.6 Å above it", "height_over_those_Å": -0.94, "Löwdin_charge_e": -0.47, "F–Al": {"length_Å": 1.827, "range_Å": [1.79, 1.88], "ICOHP_eV": -4.89, "ICOBI": 0.36}}], "lowest_and_highest_added_atom_over_the_starting_top_Å": [1.22, 3.31], "mean_distance_to_the_nearest_like_added_atom_Å": {"F": 2.36}, "the_surface's_atoms": [{"atoms": "1 lifted Al, bonded to 2 F of the added atoms", "rise_Å": 2.03, "Bader_charge_e": [0.01, null], "change_of_Löwdin_charge_e": 0.57, "back_bonds_an_atom": {"before": 9.0, "kept": 3.0, "broken": 6.0, "new": {"Al": 2.0}}, "kept_back_bonds": {"to": "Al", "length_Å": [2.82, 2.681], "ICOHP_eV": [-2.22, -3.58], "ICOBI": [0.341, 0.558]}}, {"atoms": "4 lifted Al, bonded to 4 F of the added atoms", "rise_Å": 2.07, "Bader_charge_e": [0.01, null], "change_of_Löwdin_charge_e": 1.08, "back_bonds_an_atom": {"before": 9.0, "kept": 3.0, "broken": 6.0, "new": {"Al": 1.5}}, "kept_back_bonds": {"to": "Al", "length_Å": [2.82, 2.77], "ICOHP_eV": [-2.22, -2.11], "ICOBI": [0.341, 0.281]}}, {"atoms": "3 lifted Al, bonded to 6 F of the added atoms", "rise_Å": 2.29, "Bader_charge_e": [0.01, null], "change_of_Löwdin_charge_e": 1.48, "back_bonds_an_atom": {"before": 9.0, "kept": 3.0, "broken": 6.0}, "kept_back_bonds": {"to": "Al", "length_Å": [2.82, 2.811], "ICOHP_eV": [-2.21, -0.71], "ICOBI": [0.34, 0.026]}}], "broken_back_bonds_in_the_cell": 40}, "levels_eV": {"work_function_before_and_after": {"r²SCAN+rVV10": [4.19, 4.37], "RPBE": [4.02, 4.21], "rev-vdW-DF2": [4.24, 4.5]}, "its_change": {"r²SCAN+rVV10": 0.18, "RPBE": 0.19, "rev-vdW-DF2": 0.25}}, "other_structures": {"others_that_r²SCAN+rVV10_relaxed_to_within_0.01_to_0.2_eV_a_cell": 1}, "structure": {"about": "Relaxed in r²SCAN+rVV10, in Cartesian Å, and without its 36 deepest atoms.", "cell": [[9.77, 0.0, 0.0], [-4.885, 8.461, 0.0], [0.0, 0.0, 29.0]], "added": ["F 0.84 4.40 14.61", "F 2.80 2.70 14.60", "F 3.30 0.15 14.59", "F 0.50 7.04 14.57", "F 3.28 5.39 14.47", "F -1.63 5.43 14.44", "F 5.23 7.01 14.35", "F 5.69 1.27 14.33", "F 5.76 4.49 14.27", "F 7.71 2.83 14.24", "F 8.26 0.35 14.23", "F 1.48 5.44 12.63", "F 3.82 4.15 12.60", "F -0.72 6.98 12.60", "F -0.79 4.34 12.57", "F 1.70 2.80 12.57", "F 1.35 8.42 12.53", "F 3.72 1.07 12.52"], "others": ["Al -0.04 5.62 13.60", "Al 2.32 4.13 13.59", "Al 2.24 1.31 13.56", "Al -0.14 8.41 13.55", "Al 4.70 5.60 13.34", "Al 0.04 0.02 13.32", "Al 7.28 4.29 13.31", "Al 7.17 1.40 13.24", "Al 4.18 7.07 11.11", "Al 6.44 5.58 11.09", "Al 8.92 1.32 11.06", "Al 6.56 2.82 11.05", "Al 3.22 5.60 9.02", "Al -1.59 5.64 9.00", "Al 0.87 1.42 8.99", "Al 5.66 1.36 8.97", "Al -4.00 7.08 8.94", "Al -1.57 2.84 8.92", "Al 3.19 8.41 8.92", "Al 5.64 4.20 8.91", "Al 0.83 4.23 8.88", "Al 0.79 7.03 8.87", "Al 3.24 2.81 8.87", "Al 3.27 0.00 8.87"]}, "run_times": ["r²SCAN+rVV10 relaxation of the starting surface in our DFT code, with other functionals' single points (60 atoms): 284 s on 16 vCPUs (AMD EPYC).", "r²SCAN+rVV10 relaxations of a gas in our DFT code, with other functionals' single points, 7 runs (1 to 4 atoms): 29 to 1,851 s each on 8 vCPUs (AMD EPYC, Intel Xeon).", "relaxations with the treatment undone, on the learned potential PET-MAD-S (1.6): 25 s on 32 vCPUs (Intel Xeon).", "r²SCAN+rVV10 relaxations of the surfaces that products leave behind, in our DFT code, with other functionals' single points, 2 runs (59 to 77 atoms): 225 to 2,122 s each on 32 vCPUs (AMD EPYC 9755, Intel Xeon).", "basin hopping on the learned potentials PET-MAD-XS and PET-MAD-S (1.6), 2 runs (78 atoms): 2,091 to 2,607 s each on 16 vCPUs (AMD EPYC, Intel Xeon).", "random changes to structures, with no calculation: 5 s on 4 vCPUs (AMD EPYC).", "relaxations with a learned potential, and not DFT, 2 runs (78 atoms): 1 to 21 s each on one shared H100.", "r²SCAN+rVV10 relaxations of a coverage's candidates in our DFT code, with other functionals' single points (78 atoms): 1,596 s on 32 vCPUs (Intel Xeon)."]}